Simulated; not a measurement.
{"formula": "MgZr3P4", "space_group": "P2/c", "property": "relaxed structure and formation energy", "method": {"name": "r²SCAN", "program": "dft", "known_error": "On compounds other than oxides and halides in our tests, it missed measured formation enthalpies by 0.06 eV per atom and volumes by 1.6% on average. Its competing phases and elements may have used any of our builds. Put on one zero, their energies agreed within 0.13 meV per atom in nine of ten, but about one magnetic run in fifty ended in another state."}, "notes": ["A learned potential took the relaxation's first steps, and DFT finished it. No distortion of lower symmetry was looked for, except any that an order of spins or orbitals brings, so the crystal may be unstable against one.", "The hull is built from a list of measured and predicted phases of these elements, in the same method. Most of those were relaxed by a learned potential and then loosely by DFT, which in a few left the potential's cell as it was.", "In our tests the cohesive energies of 22 transition metals missed by 0.4 eV per atom on average, and a compound carries its elements' errors in proportion.", "The states at the Fermi level are averaged over about 0.1 eV.", "A label such as Zr1 counts that element's sites, in the structure's order.", "The formation energy is relative to hcp Mg, ω-Zr (lower in r²SCAN than its usual form) and black P (measured enthalpies usually start from red P or else from white P, which lies higher).", "Our list of phases has no other structure of this formula, so none was compared."], "values": {"formation_energy_eV_per_atom": -1.317, "energy_above_hull_meV_per_atom": 30, "cohesive_energy_eV_per_atom": 5.36, "band_gap_eV": 0.0, "states_at_fermi_level_per_eV_per_atom": 0.36, "unenhanced_sommerfeld_coefficient_mJ_per_K2_per_mol_of_atoms": 0.85, "density_g_per_cm3": 4.69, "volume_Å3_per_atom": 18.65, "magnetic_order": "none", "dimensions_of_bonding": 3, "is_polar": false, "nearest_neighbours_Å": {"Mg–P": 2.62, "Zr–P": 2.64}, "neighbours": {"Mg": "6 P (2 at 2.62, 2 at 2.64 and 2 at 2.67 Å) [MgP₆ octahedron]", "Zr1": "6 P (2 at 2.64, 2 at 2.66 and 2 at 2.67 Å) [ZrP₆ octahedron]", "Zr2": "6 P (2 at 2.64, 2 at 2.65 and 2 at 2.67 Å) [ZrP₆ octahedron]", "Zr3": "6 P (2 at 2.64 and 4 at 2.66 Å) [ZrP₆ octahedron]", "P1": "5 Zr (3 at 2.64, 1 at 2.66 and 1 at 2.67 Å) and 1 Mg at 2.67 Å", "P2": "2 Mg at 2.62 and 2.64 Å and 4 Zr (1 at 2.65, 2 at 2.66 and 1 at 2.67 Å)"}, "shortest_distances_of_other_pairs_Å": {"Mg–Mg": 3.68, "Zr–Zr": 3.72, "Mg–Zr": 3.72}, "lowest_mixture_of_other_formulas": [{"formula": "ZrP", "space_group": "P6_3/mmc", "share_of_atoms": 0.75, "formation_energy_eV_per_atom": -1.557, "structure_is_from": "the Materials Project"}, {"formula": "Mg3P2", "space_group": "Ia-3", "share_of_atoms": 0.188, "formation_energy_eV_per_atom": -0.824, "structure_is_from": "the Materials Project"}, {"formula": "MgP4", "space_group": "P2_1/c", "share_of_atoms": 0.062, "formation_energy_eV_per_atom": -0.399, "structure_is_from": "the Materials Project"}], "energy_above_that_mixture_meV_per_atom": 30}, "structure": {"cell": {"a": 6.506, "b": 7.506, "c": 6.482, "beta": 109.42}, "sites": [["Mg", "2e", 0, 0.1168, 0.25], ["Zr", "2e", 0, 0.6211, 0.25], ["Zr", "2f", 0.5, 0.3778, 0.25], ["Zr", "2f", 0.5, 0.8735, 0.25], ["P", "4g", 0.249, 0.3715, 0.4978], ["P", "4g", 0.2497, 0.1265, 0.0021]], "relaxed_in": "r²SCAN", "before_relaxation": {"source": "a calculated one from the Alexandria database", "space_group": "P2/c", "cell": {"a": 6.517, "b": 7.514, "c": 6.493, "beta": 109.47}, "sites": [["Mg", "2e", 0, 0.116, 0.25], ["Zr", "2e", 0, 0.6198, 0.25], ["Zr", "2f", 0.5, 0.3792, 0.25], ["Zr", "2f", 0.5, 0.8727, 0.25], ["P", "4g", 0.2483, 0.3708, 0.4969], ["P", "4g", 0.2494, 0.1268, 0.0029]]}}, "notes_on_the_results": {"notes": ["Through its 6 P, Mg shares edges with 2 Mg and 10 Zr, and corners with 6 Zr. Through its 6 P, Zr1 shares edges with 4 Mg and 8 Zr, and corners with 6 Zr (Zr–P–Zr 178 to 179°). Through its 6 P, Zr2 shares edges with 2 Mg and 10 Zr, and corners with 4 Mg and 2 Zr (Zr–P–Zr 178°). Through its 6 P, Zr3 shares edges with 4 Mg and 8 Zr, and corners with 2 Mg and 4 Zr (Zr–P–Zr 179°).", "No lower state came from starting with parallel spins."]}, "run_times": {"relaxation_and_ground_state": ["The learned potential PET-MAD, first guess at the structure, which DFT may not use (16 atoms): 13 s on 4 vCPUs (AMD EPYC).", "r²SCAN single point (16 atoms, 36 k-points, spin-polarised): 22 s on 4 vCPUs (Intel Xeon).", "r²SCAN single point, 4 runs (16 atoms): from 5 s (120 k-points, light settings) to 13 s (300 k-points) on 16 vCPUs (AMD EPYC), summing to 40 s.", "r²SCAN relaxation (16 atoms, 128 k-points, 5 steps): 14 s on 16 vCPUs (AMD EPYC).", "r²SCAN single point with band energies (16 atoms, 144 k-points, bands at 232 k-points): 21 s on 16 vCPUs (AMD EPYC).", "Together these used 22 vCPU-minutes."]}}